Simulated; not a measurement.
{"formula": "TaCrSi", "space_group": "Pnma", "property": "relaxed structure and formation energy", "method": {"name": "r²SCAN", "program": "dft", "known_error": "On magnetic metals in our tests, it missed measured formation enthalpies by 0.08 eV per atom and volumes by 2% on average. Its competing phases and elements may have used any of our builds. Put on one zero, their energies agreed within 0.13 meV per atom in nine of ten, but about one magnetic run in fifty ended in another state."}, "notes": ["A learned potential took the relaxation's first steps, and DFT finished it. No distortion of lower symmetry was looked for, except any that an order of spins or orbitals brings, so the crystal may be unstable against one.", "The values with spin–orbit coupling rest on a further run, with no atom moved and the spins started along c. All the others leave it out.", "The hull is built from a list of measured and predicted phases of these elements, in the same method. Most of those were relaxed by a learned potential and then loosely by DFT, which in a few left the potential's cell as it was.", "In our tests the cohesive energies of 22 transition metals missed by 0.4 eV per atom on average, and a compound carries its elements' errors in proportion.", "The states at the Fermi level are averaged over about 0.1 eV.", "The formation energy is relative to bcc Ta, antiferromagnetic bcc Cr and diamond Si.", "r²SCAN puts the magnetic metals Cr, Fe and Co too low in energy beside many of their compounds, so one that has been made can seem unstable, most of all where that element is among its competing phases. In our tests, the formation energies of CoSb, Co₂P, Zr₂Co, HfCo₂, FeGe, FeSi and Cr₃Si lay about 0.1 to 0.2 eV per atom above measured ones, but those of Pt's alloys with Cr or Fe (CrPt₃, FePt, FePt₃ and Fe₃Pt) lay about as far below.", "r²SCAN can give a metal moments that are too large, or that the real one lacks, and can choose the wrong order."], "values": {"formation_energy_eV_per_atom": -0.453, "energy_above_hull_meV_per_atom": 0, "cohesive_energy_eV_per_atom": 5.82, "band_gap_eV": 0.0, "states_at_fermi_level_per_eV_per_atom": 0.22, "unenhanced_sommerfeld_coefficient_mJ_per_K2_per_mol_of_atoms": 0.53, "density_g_per_cm3": 10.03, "volume_Å3_per_atom": 14.4, "magnetic_order": "antiferromagnetic", "kind_of_order_is_decided_in_this_method": true, "net_moment_μB_per_formula_unit": 0.0, "formation_energy_with_spin_orbit_eV_per_atom": -0.453, "band_gap_with_spin_orbit_eV": 0.0, "states_at_fermi_level_with_spin_orbit_per_eV_per_atom": 0.22, "dimensions_of_bonding": 3, "is_polar": false, "nearest_neighbours_Å": {"Cr–Si": 2.42, "Ta–Si": 2.61}, "neighbours": {"Ta": "5 Si (2 at 2.61, 2 at 2.66 and 1 at 2.72 Å), 6 Cr at 2.89 to 3.01 Å and 4 Ta (2 at 3.22 and 2 at 3.33 Å)", "Cr": "4 Si (2 at 2.42, 1 at 2.44 and 1 at 2.45 Å), 2 Cr at 2.65 Å and 6 Ta at 2.89 to 3.01 Å [distorted cuboctahedron]", "Si": "4 Cr (2 at 2.42, 1 at 2.44 and 1 at 2.45 Å) and 5 Ta (2 at 2.61, 2 at 2.66 and 1 at 2.72 Å)"}, "shortest_distances_of_other_pairs_Å": {"Si–Si": 3.56}, "lowest_mixture_of_other_formulas": [{"formula": "Ta5Si3", "space_group": "I4/mcm", "share_of_atoms": 0.533, "formation_energy_eV_per_atom": -0.669, "structure_is_from": "the Materials Project"}, {"formula": "Cr3Si", "space_group": "Pm-3n", "share_of_atoms": 0.333, "formation_energy_eV_per_atom": -0.161, "structure_is_from": "the Materials Project"}, {"formula": "Cr5Si3", "space_group": "P6_3/mcm", "share_of_atoms": 0.133, "formation_energy_eV_per_atom": -0.216, "structure_is_by_analogy": true}], "energy_above_that_mixture_meV_per_atom": -14}, "structure": {"cell": {"a": 6.246, "b": 3.675, "c": 7.53}, "sites": [["Ta", "4c", 0.0343, 0.25, 0.1731], ["Cr", "4c", 0.1383, 0.25, 0.5549], ["Si", "4c", 0.2597, 0.25, 0.8639]], "relaxed_in": "r²SCAN", "before_relaxation": {"source": "a calculated one from the Alexandria database", "space_group": "Pnma", "cell": {"a": 6.566, "b": 3.336, "c": 7.71}, "sites": [["Ta", "4c", 0.0394, 0.25, 0.1663], ["Cr", "4c", 0.1329, 0.25, 0.5645], ["Si", "4c", 0.2614, 0.25, 0.8652]]}}, "notes_on_the_results": {"notes": ["The Cr₅Si₃ in the mixture lies 29 meV per atom below a measured form, which is in space group I4/mcm (COD 1527284).", "Another structure of this formula, one built by analogy with a form of TaMnSi, in space group P-62m, lies 10 meV per atom above the crystal.", "The relaxed crystal is itself among the listed phases, one from our own calculations.", "It has no gap, as the valence and conduction bands overlap, by at least 0.37 eV.", "With spin–orbit coupling it has no gap, as the valence and conduction bands overlap by at least 0.29 eV. Without it there is none, as they overlap by at least 0.37 eV. The two overlaps come from different k-points, so a change in them needn't all be the coupling's."]}, "run_times": {"relaxation_and_ground_state": ["The learned potential PET-OMat, first guess at the structure, which DFT may not use (12 atoms): 11 s on 4 vCPUs (AMD EPYC).", "r²SCAN single point, 4 runs (12 atoms): from 14 s (280 k-points, light settings) to 24 s (252 k-points, spin-polarised, light settings) on 4 vCPUs (AMD EPYC), summing to 69 s.", "r²SCAN single point, 38 runs (spin-polarised): from 8 s (12 atoms, 300 k-points, light settings) to 64 s (48 atoms, 75 k-points, light settings) on 16 vCPUs, summing to 12 min.", "r²SCAN relaxation, 6 runs (spin-polarised): from 19 s (12 atoms, 240 k-points, 6 steps) to 24 s (12 atoms, 192 k-points, 8 steps) on 16 vCPUs (AMD EPYC), summing to 2.0 min.", "r²SCAN single point (12 atoms, 280 k-points, spin-polarised, light settings): 3.4 min on 16 vCPUs (AMD EPYC).", "r²SCAN single point with band energies, 4 runs (12 atoms, 500 k-points, spin-polarised): from 21 s (bands at 25 k-points) to 88 s (bands at 719 k-points) on 16 vCPUs (AMD EPYC), summing to 3.2 min.", "r²SCAN single point with density of states (12 atoms, 108 k-points, 864-point k-mesh for the density of states, spin-polarised): 20 s on 16 vCPUs (AMD EPYC).", "r²SCAN+SOC single point with density of states (12 atoms, 108 k-points, 864-point k-mesh for the density of states): 69 s on 16 vCPUs (AMD EPYC).", "r²SCAN+SOC single point with band energies (12 atoms, 108 k-points, bands at 15 k-points): 28 s on 16 vCPUs (AMD EPYC).", "Together these used 6.1 vCPU-hours."]}}